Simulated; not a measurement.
{"formula": "BaMg(CO3)2", "space_group": "R-3", "property": "doping limits", "method": {"name": "r²SCAN supercells of the charged native defects, at one k-point, corrected for their size, and set against HSE06's band edges", "program": "VASP 6.6.1, with our DFT code for the band edges and the permittivity, and pydefect 0.10.1 for the correction", "known_error": "Where two crystals' limits differed by 0.75 eV or more, the one with the lower value had reached the higher measured carrier density in 26 of 26 p-type pairs, mostly against three oxides, and 36 of 47 n-type ones, and in wide gaps the limits can be too hopeful by 0.7 eV or more."}, "notes": ["A limit is the Fermi level at which the first of these native defects costs nothing, and says nothing of whether a dopant dissolves or is shallow.", "The remaining notes are on the crystal's structure and ground state.", "The gap in r²SCAN is typically 20 to 30% too narrow, by our tests."], "caution": "Some of these results are doubtful; see the notes after them.", "values": {"host_band_gap_eV": 6.25, "p_type_limit_above_valence_band_eV": 0.49, "n_type_limit_below_conduction_band_eV": 2.15, "growth_for_these_limits": "the best for each doping", "are_only_lower_bounds": true}, "structure": {"cell": {"a": 5.031, "c": 16.669}, "sites": [["Ba", "3a", 0, 0, 0], ["Mg", "3b", 0, 0, 0.5], ["C", "6c", 0, 0, 0.2395], ["O", "18f", 0.0408, 0.4908, 0.9083]], "relaxed_in": "r²SCAN", "starting_structure": "a calculated one from the Alexandria database"}, "ground_state": {"method": "r²SCAN", "program": "our DFT code", "energy_above_hull_meV_per_atom": 2, "magnetic_order": "none"}, "notes_on_the_results": {"notes": ["The limits are from vacancies of Ba, Mg, C and O; the vacancy of a whole CO₃ ion; interstitial Ba, Mg, C and O; the antisites O on Ba, O on Mg, O on C, Ba on O, Mg on O and C on O. Net charges are in brackets, with any spin. With its electrons paired, each is taken at its usual charges, or, if it has none, at growing charges of both signs, up to one that is too great for it, and beyond 4 only as far as its ions' full charges lead. Unpaired electrons are tried where one of those states has a level for them. A listed state needn't be the defect's stable one anywhere in the gap, and at a high charge may include carriers that the host traps beside it. No molecular ion was calculated as an interstitial. The supercell has 60 atoms, and its images lie 9.5 Å apart. There, at one mean-value k-point, away from Γ, VASP relaxed 76 defect structures with PBEsol, and then, with r²SCAN, each defect's best at each charge that it held. A relaxation stops, often at its first step in the second functional, once it is predicted to gain under 4 meV more in the first or 8 meV in the second, and that gain is counted. One that runs out of steps may have up to 50 meV left. The size correction (after Kumagai and Oba) uses a static permittivity of 9.2 to 12.8 by axis.", "Aligned by the mean electrostatic potential, HSE06's valence-band top lies 0.90 eV below r²SCAN's, and its conduction-band bottom 0.45 eV above r²SCAN's, whose gap is 4.90 eV with the supercell's settings. The chemical potentials are bounded by the crystal's competing phases, calculated in our DFT code with r²SCAN at 0 K, and by O₂ at 1000 K and 1 bar, with free energies from CODATA and the NIST-JANAF tables. Any lower form of its own formula is ignored. These energies put the crystal 2 meV per atom above its competing phases of other formulas, which is within the functional's error, so it is taken as level with them, which narrows the chemical potentials' range or fixes them.", "p-type limit: 0.49 eV, counted from the valence-band top into the gap. With the Fermi level there, the CO₃ vacancy (2+) costs nothing. This is with chemical potentials, counted from the elements at 0 K, of −7.06 eV for Ba, −5.86 eV for Mg, −1.89 eV for C and −1.10 eV for O, in equilibrium with O₂ gas at 1000 K and 1 bar, solid BaCO₃ from the Materials Project, solid MgCO₃ from the Materials Project and solid CO₂ from the Materials Project.", "In that growth, with the Fermi level at the valence-band top, the formation energies, in the order in which the donors would pin it, are −0.99 eV for the CO₃ vacancy (2+), −0.86 eV for the O vacancy (2+), 0.60 eV for interstitial Mg (2+), 2.60 eV for C on O (4+), 2.53 eV for Mg on O (3+, spin 1/2), 2.77 eV for C on O (3+, spin 1/2), 1.19 eV for the O vacancy (+, spin 1/2), 2.65 eV for interstitial Ba (2+), 4.48 eV for Ba on O (3+, spin 1/2), 3.50 eV for C on O (2+), 4.04 eV for Mg on O (2+), 6.05 eV for Ba on O (2+), 3.25 eV for the CO₃ vacancy (+, spin 1/2), 5.34 eV for interstitial Mg (+, spin 1/2), 6.02 eV for O on Mg (+, spin 1/2), 7.77 eV for C on O (+, spin 1/2), 8.45 eV for Mg on O (+, spin 1/2) and 10.52 eV for Ba on O (+, spin 1/2). For interstitial Ba (+), interstitial C (4+), Ba on O (4+) and Mg on O (4+) there is only a rough estimate from PBEsol, by which each would pin the Fermi level later. Around the CO₃ vacancy (2+), its 3 nearest Mg (at first 3.16 Å away) move about 0.25 Å outwards, its 3 nearest Ba (at first 3.28 Å away) move about 0.2 Å outwards, and its 3 nearest C (at first 3.81 Å away) move about 0.1 Å inwards, counted from where the ion's middle was.", "n-type limit: 2.15 eV, counted from the conduction-band bottom into the gap. With the Fermi level there, the Ba vacancy (2−) costs nothing. This is with chemical potentials, counted from the elements at 0 K, of −4.59 eV for Ba, −3.39 eV for Mg, 0.00 eV for C and −2.55 eV for O, in equilibrium with elemental C, solid BaCO₃ from the Materials Project, solid MgCO₃ from the Materials Project and solid MgO from the Materials Project.", "In that growth, with the Fermi level at the conduction-band bottom, the formation energies, in the order in which the acceptors would pin it, are −4.31 eV for the Ba vacancy (2−), −3.84 eV for the Mg vacancy (2−), −2.95 eV for interstitial O (2−), −2.42 eV for O on Mg (3−, spin 1/2), 0.40 eV for O on Mg (4−), 0.40 eV for O on Ba (2−), 0.76 eV for C on O (2−), 0.98 eV for O on Mg (2−), 0.70 eV for interstitial O (−, spin 1/2), 1.74 eV for C on O (−, spin 1/2), 2.07 eV for the Mg vacancy (−, spin 1/2), 7.08 eV for Mg on O (2−), 4.36 eV for O on Ba (−, spin 1/2), 5.88 eV for O on Mg (−, spin 1/2) and 7.45 eV for Mg on O (−, spin 1/2). Where a defect costs more at a greater charge, by these energies it never takes that charge with the Fermi level in the gap. For the C vacancy (4−), O on Ba (4−), a lower form of O on Mg (2−), a lower form of O on Mg (4−), O on C (2−) and O on C (4−) there is only a rough estimate from PBEsol, by which each would pin the Fermi level later. Around the Ba vacancy (2−), its 12 nearest O (at first 2.82 to 3.08 Å away) move by 0.1 to 0.3 Å outwards, and its 6 nearest C (at first 3.30 Å away) move about 0.05 Å outwards.", "HSE06 often falls short in a gap this wide. DD-RSH-CAM, a hybrid whose exact exchange follows the crystal's screening in r²SCAN, puts the band edges 9.0 eV apart, by our DFT code and without spin–orbit coupling. In oxides that is often 0.5 eV or more too wide. With its edges in place of HSE06's, the same defects would give a p-type limit of 2.39 eV and an n-type limit of 3.03 eV. That can't be trusted across so large a difference, but the limits from HSE06 are probably too hopeful.", "O on Ba (2+), O on Ba (+), O on Mg (2+), O on C (2+), O on C (+), C on O (6+), C on O (5+) and the Ba vacancy (−) are left out, since each doesn't hold that charge here, and takes electrons from the valence band or from distant atoms. O on C (6−), Ba on O (2−), Mg on O (4−), Mg on O (3−), C on O (4−) and C on O (3−) are left out, since each doesn't hold that charge here, and gives electrons to the conduction band or to distant atoms. Whether a defect holds a charge was tested only in PBEsol or r²SCAN, so a state that is left out might be held with the Fermi level between r²SCAN's band edge and HSE06's. The p-type limit lies beyond r²SCAN's own band edge, so such a state could pin the Fermi level sooner. A hole or an electron in a wide orbital that is made of a band's own states is taken to move with that band's edge from r²SCAN to HSE06. The formation energies above include that change, which is 0.90 eV for O on Mg (+, spin 1/2) and 0.90 eV for the Mg vacancy (−, spin 1/2).", "A self-trapped hole in the perfect crystal, which isn't counted here, costs nothing with the Fermi level 0.81 eV above the valence-band top, so by this method it pins the Fermi level there first.", "Another form of this crystal is 1 meV per atom lower, so this one may be unstable to a distortion that this supercell can't hold."]}, "run_times": {"this_property": ["Our DFT code, r²SCAN single point, 2 runs (10 atoms): 4 s (81 k-points) and 7 s (320 k-points) on 4 vCPUs (Intel Xeon).", "Our DFT code, HSE06 single point (10 atoms, 50 k-points): 8 s on 16 vCPUs (AMD EPYC).", "Our DFT code, r²SCAN single point with band energies (10 atoms, 196 k-points, bands at 4 k-points): 7 s on 4 vCPUs (Intel Xeon).", "Our DFT code, r²SCAN DFPT Γ-point phonons, permittivity and Born charges with their ground state (10 atoms, 81 k-points, further k-points of its own for the field's response): 10 s on 16 vCPUs (AMD EPYC).", "pydefect, finite-size charge corrections, 109 runs: 1 to 3 s each on 4 vCPUs, summing to 4.2 min.", "Our DFT code, r²SCAN DFPT permittivity and Born charges with their ground state (10 atoms, 81 k-points, further k-points of its own for the field's response): 7 s on 16 vCPUs (Intel Xeon).", "Our DFT code, RPA@r²SCAN dielectric matrix at one q-point with its ground state (10 atoms, 4 k-points, 1,093 empty bands, 150 eV screening cutoff): 5 s on 16 vCPUs (AMD EPYC).", "Our DFT code, DD-RSH-CAM single point (10 atoms, 50 k-points): 9 s on 16 vCPUs (AMD EPYC).", "Its runs, timed or not, include those on the perfect crystal, and any on an element, but not those behind its hull of competing phases."]}}